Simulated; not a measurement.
{"formula": "GdCuW2O8", "space_group": "P-1", "property": "magnetic ground state among collinear orders", "method": {"name": "r²SCAN", "program": "dft", "known_error": "On compounds whose moments are Gd's in our tests, it told rightly whether a magnet has a net moment or is an antiferromagnet in 74 of 88, and gave a net moment to 14 of the 68 antiferromagnets. Its competing phases and elements may have used one too. Put on one zero, their energies agreed within 0.13 meV per atom in nine of ten, but about one magnetic run in fifty ended in another state."}, "notes": ["The moments are spins alone, and a site's is that within a sphere whose radius is about 0.4 of its atom's shortest bond.", "The values with spin–orbit coupling rest on a further run, with no atom moved and the spins started along c. All the others leave it out.", "r²SCAN binds monovalent Cu in oxides too weakly against divalent Cu and the metal, by about 0.1 eV for each Cu atom in our test against measurement. So it makes Cu₂O unstable against CuO and Cu, though the real one is stable.", "This is the lowest state found from 16 collinear starts.", "The gap in r²SCAN is typically 20 to 30% too narrow, by our tests."], "caution": "Some of these results are doubtful; see the notes after them.", "values": {"magnetic_order": "ferromagnetic", "kind_of_order_is_decided_in_this_method": false, "net_moment_μB_per_formula_unit": 7.0, "magnetisation_T": 0.54, "site_moments_μB": {"Gd": 6.86}, "with_spin_orbit": {"sizes_of_spin_moments_μB": {"Gd": 6.83}, "net_spin_moment_μB_per_formula_unit": 6.97}, "without_it_on_the_same_k_points": {"sizes_of_spin_moments_μB": {"Gd": 6.86}, "net_spin_moment_μB_per_formula_unit": 7.0}}, "structure": {"cell": {"a": 7.018, "b": 7.282, "c": 7.394, "alpha": 114.45, "beta": 115.82, "gamma": 90.59}, "sites": [["Gd", "2i", 0.1767, 0.2849, 0.4512], ["Cu", "2i", 0.2735, 0.6835, 0.0588], ["W", "2i", 0.2521, 0.2957, 0.0189], ["W", "2i", 0.3524, 0.8926, 0.7055], ["O", "2i", 0.0304, 0.3072, 0.0822], ["O", "2i", 0.1363, 0.9845, 0.8017], ["O", "2i", 0.172, 0.3351, 0.7756], ["O", "2i", 0.1807, 0.6349, 0.558], ["O", "2i", 0.2868, 0.9821, 0.504], ["O", "2i", 0.3842, 0.1827, 0.2616], ["O", "2i", 0.4489, 0.5432, 0.2419], ["O", "2i", 0.4845, 0.8288, 0.0171]], "relaxed_in": "r²SCAN", "starting_structure": "a measured one from the Crystallography Open Database"}, "ground_state": {"method": "r²SCAN", "program": "dft", "energy_above_hull_meV_per_atom": 21}, "notes_on_the_results": {"notes": ["The lowest orders that were compared lie within 1 meV per magnetic atom of each other, so in this method the crystal would order only below about 10 K, if at all, unless other pairs of spins couple more strongly.", "The magnetic order is undecided, since the lowest states are too close to rank with confidence. One of them has opposed spins and no net moment, and the values are for another."]}}